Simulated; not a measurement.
{"formula": "K2Ca(SO4)2", "space_group": "R-3m", "property": "electric field gradients and quadrupole couplings", "method": {"name": "r²SCAN", "program": "dft", "known_error": "In our tests on 74 crystals, 83 quadrupole couplings of various elements lay typically 10% from the measured ones, and within 25% four times in five, though small ones can be far off."}, "notes": ["The gradients are for atoms at rest. Vzz is the tensor's principal value of largest size. A coupling is the size of eQVzz/h, for the isotope's tabulated quadrupole moment Q (Stone, IAEA, INDC(NDS)-0833, 2021). A site's number counts its element's sites in the structure's order.", "The remaining notes are on the crystal's structure and ground state.", "The gap in r²SCAN is typically 20 to 30% too narrow, by our tests."], "structure": {"cell": {"a": 5.382, "c": 20.473}, "sites": [["K", "6c", 0, 0, 0.199], ["Ca", "3a", 0, 0, 0], ["S", "6c", 0, 0, 0.3971], ["O", "6c", 0, 0, 0.3254], ["O", "18h", 0.1505, 0.8495, 0.5786]], "relaxed_in": "r²SCAN", "starting_structure": "a calculated one, made by putting other elements into a structure from the Materials Project or the Crystallography Open Database and relaxing it with the learned potential PET-OMat"}, "values": {"sites": {"K": {"Vzz_1e21_V_per_m2": -1.53, "asymmetry": 0.0, "Vzz_axis": "along c (towards a neighbouring O)", "isotope": "39K", "quadrupole_coupling_size_MHz": 2.22, "highest_NQR_line_MHz": 1.11}, "Ca": {"Vzz_1e21_V_per_m2": -3.37, "asymmetry": 0.0, "isotope": "43Ca", "quadrupole_coupling_size_MHz": 3.32, "highest_NQR_line_MHz": 0.712}, "S": {"Vzz_1e21_V_per_m2": -0.66, "asymmetry": 0.0, "isotope": "33S", "quadrupole_coupling_size_MHz": 1.11, "highest_NQR_line_MHz": 0.553}, "O1": {"Vzz_1e21_V_per_m2": 12.8, "asymmetry": 0.0, "isotope": "17O", "quadrupole_coupling_size_MHz": 7.9, "highest_NQR_line_MHz": 2.37}, "O2": {"Vzz_1e21_V_per_m2": 13.4, "asymmetry": 0.08, "isotope": "17O", "quadrupole_coupling_size_MHz": 8.27, "highest_NQR_line_MHz": 2.48}}}, "ground_state": {"method": "r²SCAN", "program": "dft", "energy_above_hull_meV_per_atom": 4, "magnetic_order": "none"}, "run_times": {"this_property": ["r²SCAN single point with electric field gradients (13 atoms, 245 k-points): 9 s on 4 vCPUs (AMD EPYC)."]}}